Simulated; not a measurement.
{"material": "amorphous SiO₂/largely crystalline HfO₂ with an oxide layer of 75% Pb and 25% Ta", "family": "dipole layers between amorphous silica and largely crystalline hafnia", "design": {"dopant": "Pb", "codopant": "Ta", "share": 25}, "added_cations_1e14_per_cm2": {"Pb": 5.44, "Ta": 1.81}, "method": "Learned potentials made this structure. NEP89 quenched the two films, and PET-MAD relaxed them, and then, with every mass set to 25 u, melted the middle of the stack at 5000 K, held it at 3200 K for 4.5 ps, cooled it to 1400 K in 9 ps and then to 100 K, and relaxed it. r²SCAN at 500 eV (PAW, Γ point, dipole correction) then relaxed it for up to 12 steps, towards 0.12 eV/Å. Atoms tagged 0 stayed where the potentials put them, and those tagged 2 moved as one body. The undoped stacks' and crystalline oxides' values were calculated beforehand in the DFT code, with the same PAW files. A threshold shift is the vacuum step of a blank, which is the same stack with a layer of HfO₂, less this stack's.", "check_against_measurements": "This method missed its check: for six elements, differences between mean shifts were 0.32 V off, where 0.25 was allowed and predicting no change gives 0.44. That supports a large change's direction, and not its size. The other quantities are unchecked. No measured shift was compared for Pb.", "limits": "There is no silicon channel, gate metal or fixed charge, and the layer was put at the interface by hand. The potentials have no explicit long-range electrostatics. PET-MAD's energies favour large dipoles more than r²SCAN's do, so it probably exaggerates differences between layers. The slab's free faces can set its gap. The melt's height is fixed by an assumed volume for each oxide, which the added thickness mostly repeats.", "note": "This is one small glass. Its step scatters from glass to glass by 0.6 to 1.2 V, depending on the layer, so only the mean of many is a prediction. A state's shares are as the DFT code divides it among the atoms, and another division would give other shares.", "zero_of_the_shifts": "The blank only adds HfO₂ to HfO₂, which should shift nothing, yet its vacuum step lies 0.26 ± 0.05 V from that of the stack with no layer, for an unknown cause. So the zero of these shifts is unsure by about that much, and those from the blank were mostly more negative than the measured ones.", "threshold_shift_of_all_cells_V": {"mean": -0.718, "standard_error": 0.073, "cells": 128, "mean_from_the_stack_with_no_layer": -0.453}, "r2SCAN": {"vacuum_step_hafnia_less_silica_eV": -0.29, "slab_gap_eV": 3.072, "highest_filled_state_shares": {"O": 0.75, "Si": 0.01, "Hf": 0.01, "Pb": 0.22, "Ta": 0.01}, "lowest_empty_state_shares": {"O": 0.37, "Si": 0.01, "Hf": 0.04, "Pb": 0.56, "Ta": 0.02}, "threshold_shift_V": -1.106, "largest_force_left_eV_per_angstrom": 0.857, "dopants": {"Pb": {"effective_coordination_number": 3.56, "oxygen_bond_angstrom": 2.359, "share_of_its_oxygens_on_Si": 0.31, "share_of_its_oxygens_on_Hf": 0.56}, "Ta": {"effective_coordination_number": 5.09, "oxygen_bond_angstrom": 1.95, "share_of_its_oxygens_on_Si": 0.3, "share_of_its_oxygens_on_Hf": 0.5}}, "Si_O_Si_bridges": 44, "oxygens_on_one_Si": 8, "O_O_bonds": 0}, "structure_from_the_learned_potentials": {"cell_angstrom": [10.5, 10.5, 30.0], "elements": "O O Si O Si O O O O O Si Si O O O O O O O Si O O Si O O O O O Si O O O O Si O Si O Si O O Si O O O Si O O O Si O Si Si Si Si Si O O O O O O O O O Si Si Si Si O Si O Si O O O Hf O O O O O O O Hf Hf O O O O O Hf Hf O O O O O O Hf Hf O O Hf O Hf O O Hf Hf O Hf Hf O O Hf O Hf O O Hf O O O O O O Hf O Hf O O Hf O O O Hf O Hf Hf O O Hf Hf O Pb Pb O Ta O Pb O O Ta Pb O O O Pb O Pb O O O", "tags": "1110110010000111110001001100101010111010100110110100000000110000011111112122121211122221112122111121111112211221122212222121222211221112112221121111111111111111111", "positions_angstrom": [[3.912, 1.528, 12.096], [0.07, 4.208, 10.001], [2.329, 0.376, 9.616], [2.556, 7.418, 8.9], [2.298, 1.92, 12.054], [7.048, 4.166, 12.58], [2.048, 0.667, 8.073], [3.734, 3.728, 6.14], [1.415, 9.604, 10.026], [0.396, 8.59, 7.856], [4.088, 7.032, 8.55], [5.14, 9.681, 7.021], [4.251, 5.845, 7.462], [5.219, 2.98, 15.383], [1.51, 1.017, 13.094], [9.721, 3.481, 12.581], [0.424, 7.32, 10.293], [0.584, 8.204, 12.837], [7.866, 5.01, 7.751], [4.957, 4.532, 6.824], [5.914, 10.472, 8.222], [8.16, 0.056, 9.567], [1.022, 4.642, 8.713], [4.654, 8.32, 7.76], [6.031, 1.221, 10.547], [6.505, 8.608, 10.227], [7.579, 8.41, 8.051], [7.849, 2.363, 8.49], [0.363, 4.171, 11.66], [9.134, 9.117, 5.979], [1.817, 3.513, 12.085], [1.551, 3.405, 7.802], [6.919, 4.49, 10.082], [1.189, 8.236, 9.204], [9.865, 1.78, 16.353], [0.992, 7.037, 11.825], [7.675, 8.735, 12.715], [7.139, 3.821, 8.57], [4.582, 4.69, 11.543], [9.204, 5.132, 5.608], [3.449, 5.613, 10.756], [6.347, 9.361, 5.945], [3.873, 10.435, 6.348], [2.432, 4.968, 9.637], [4.788, 0.415, 11.262], [7.524, 7.031, 5.864], [6.299, 6.662, 11.936], [1.822, 1.602, 10.501], [2.306, 0.413, 6.49], [3.836, 10.46, 10.007], [7.704, 5.474, 6.202], [7.001, 9.549, 9.046], [0.225, 5.644, 5.995], [2.143, 3.384, 6.26], [7.676, 8.526, 6.426], [5.615, 3.677, 8.041], [6.231, 4.824, 5.796], [2.024, 1.841, 5.756], [4.6, 6.516, 9.961], [8.246, 2.113, 11.235], [0.423, 7.21, 5.539], [0.58, 5.734, 7.589], [1.295, 9.807, 5.824], [1.266, 4.502, 5.431], [0.193, 8.676, 6.264], [6.414, 8.354, 11.821], [6.208, 5.067, 11.454], [7.531, 1.497, 9.943], [2.596, 6.598, 11.74], [8.187, 2.972, 12.623], [5.239, 9.564, 12.104], [5.409, 1.658, 16.261], [9.15, 6.868, 22.735], [2.085, 2.728, 18.855], [7.4, 9.62, 24.508], [5.653, 8.332, 24.128], [3.899, 0.195, 20.855], [2.155, 4.348, 22.545], [0.465, 8.234, 20.609], [3.904, 1.938, 24.567], [8.832, 5.374, 18.891], [8.013, 2.085, 13.983], [7.406, 2.983, 20.614], [9.156, 3.089, 24.133], [0.402, 0.504, 23.034], [5.658, 4.34, 22.548], [0.406, 1.938, 24.562], [5.66, 0.3, 18.927], [0.445, 0.251, 20.869], [9.199, 2.798, 18.753], [9.151, 8.332, 24.127], [9.212, 9.34, 20.406], [3.898, 9.622, 24.503], [7.402, 7.18, 24.555], [3.864, 2.962, 20.718], [4.181, 8.555, 17.13], [5.63, 5.809, 18.977], [2.367, 5.421, 18.868], [7.402, 5.749, 23.028], [7.352, 1.571, 19.149], [7.383, 0.284, 20.847], [7.411, 8.23, 20.777], [5.707, 9.422, 20.399], [2.111, 0.184, 18.827], [2.202, 9.248, 20.313], [3.899, 7.182, 24.554], [3.902, 4.377, 24.5], [2.206, 4.153, 20.462], [0.361, 1.522, 19.293], [0.398, 9.623, 24.499], [3.9, 5.751, 23.028], [7.433, 6.811, 19.355], [7.368, 5.492, 20.941], [7.406, 1.936, 24.569], [3.903, 0.504, 23.04], [0.404, 4.379, 24.496], [3.836, 6.884, 18.421], [5.656, 9.59, 22.55], [2.153, 6.87, 22.73], [5.656, 3.086, 24.135], [2.155, 1.618, 22.746], [9.188, 7.875, 18.878], [5.652, 6.864, 22.738], [0.379, 5.499, 20.724], [2.15, 9.594, 22.545], [9.154, 4.343, 22.545], [2.155, 3.09, 24.131], [5.655, 1.615, 22.753], [3.935, 1.573, 19.248], [9.515, 10.207, 14.429], [9.153, 1.618, 22.749], [7.404, 0.501, 23.042], [0.358, 2.951, 20.708], [4.045, 8.23, 20.098], [3.835, 5.778, 16.681], [2.151, 8.334, 24.124], [6.374, 8.34, 18.449], [5.558, 4.263, 20.421], [0.401, 5.753, 23.023], [7.407, 4.376, 24.503], [9.146, 9.593, 22.548], [9.108, 4.077, 20.458], [0.378, 6.677, 19.012], [0.403, 7.183, 24.55], [2.711, 10.128, 16.539], [10.326, 10.332, 12.237], [7.001, 1.706, 16.866], [8.537, 0.922, 15.493], [9.158, 0.299, 18.988], [9.037, 4.233, 16.887], [7.85, 9.778, 16.354], [5.597, 2.839, 18.927], [6.099, 8.976, 16.63], [8.894, 8.002, 14.374], [0.257, 5.668, 12.254], [0.318, 5.535, 17.238], [5.376, 0.086, 15.661], [5.147, 5.194, 14.985], [6.41, 7.508, 15.627], [2.168, 4.218, 16.862], [3.88, 5.44, 20.949], [1.962, 7.917, 18.6], [4.012, 1.507, 17.166]]}, "structure_after_r2SCAN": {"cell_angstrom": [10.5, 10.5, 30.0], "elements": "O O Si O Si O O O O O Si Si O O O O O O O Si O O Si O O O O O Si O O O O Si O Si O Si O O Si O O O Si O O O Si O Si Si Si Si Si O O O O O O O O O Si Si Si Si O Si O Si O O O Hf O O O O O O O Hf Hf O O O O O Hf Hf O O O O O O Hf Hf O O Hf O Hf O O Hf Hf O Hf Hf O O Hf O Hf O O Hf O O O O O O Hf O Hf O O Hf O O O Hf O Hf Hf O O Hf Hf O Pb Pb O Ta O Pb O O Ta Pb O O O Pb O Pb O O O", "tags": "1110110010000111110001001100101010111010100110110100000000110000011111112122121211122221112122111121111112211221122212222121222211221112112221121111111111111111111", "positions_angstrom": [[3.875, 1.535, 12.042], [0.073, 4.248, 10.008], [2.301, 0.382, 9.623], [2.556, 7.418, 8.9], [2.273, 1.927, 12.047], [7.106, 4.242, 12.51], [2.048, 0.667, 8.073], [3.734, 3.728, 6.14], [1.399, 9.604, 10.024], [0.396, 8.59, 7.856], [4.088, 7.032, 8.55], [5.14, 9.681, 7.021], [4.251, 5.845, 7.462], [4.724, 3.344, 14.372], [1.492, 1.037, 13.116], [9.72, 3.53, 12.572], [0.446, 7.301, 10.294], [0.769, 8.301, 12.782], [7.866, 5.01, 7.751], [4.957, 4.532, 6.824], [5.914, 10.472, 8.222], [8.168, 0.039, 9.574], [1.022, 4.642, 8.713], [4.654, 8.32, 7.76], [6.057, 1.212, 10.569], [6.419, 8.614, 10.176], [7.579, 8.41, 8.051], [7.849, 2.363, 8.49], [0.372, 4.214, 11.664], [9.134, 9.117, 5.979], [1.808, 3.521, 12.087], [1.551, 3.405, 7.802], [6.922, 4.533, 10.043], [1.189, 8.236, 9.204], [9.684, 2.133, 15.953], [1.053, 7.072, 11.826], [7.731, 8.863, 12.516], [7.139, 3.821, 8.57], [4.614, 4.691, 11.497], [9.204, 5.132, 5.608], [3.47, 5.598, 10.721], [6.347, 9.361, 5.945], [3.873, 10.435, 6.348], [2.445, 4.956, 9.619], [4.773, 0.426, 11.243], [7.524, 7.031, 5.864], [6.31, 6.704, 11.899], [1.758, 1.591, 10.514], [2.306, 0.413, 6.49], [3.824, 10.498, 9.977], [7.704, 5.474, 6.202], [7.001, 9.549, 9.046], [0.225, 5.644, 5.995], [2.143, 3.384, 6.26], [7.676, 8.526, 6.426], [5.615, 3.677, 8.041], [6.231, 4.824, 5.796], [2.024, 1.841, 5.756], [4.615, 6.516, 9.946], [8.309, 2.21, 11.101], [0.423, 7.21, 5.539], [0.58, 5.734, 7.589], [1.295, 9.807, 5.824], [1.266, 4.502, 5.431], [0.193, 8.676, 6.264], [6.401, 8.395, 11.776], [6.235, 5.114, 11.414], [7.537, 1.488, 9.916], [2.649, 6.579, 11.732], [8.188, 3.013, 12.506], [5.196, 9.56, 12.075], [4.747, 2.028, 15.26], [8.262, 7.475, 21.596], [1.274, 3.344, 17.69], [6.512, 10.227, 23.369], [4.764, 8.938, 22.99], [3.0, 0.792, 19.756], [1.266, 4.955, 21.406], [-0.444, 8.829, 19.496], [3.016, 2.545, 23.428], [7.93, 5.933, 17.756], [7.91, 2.017, 13.737], [6.491, 3.6, 19.581], [8.268, 3.696, 22.994], [-0.487, 1.111, 21.895], [4.77, 4.946, 21.409], [-0.482, 2.545, 23.423], [4.761, 0.885, 17.912], [-0.557, 0.855, 19.668], [8.234, 3.348, 17.72], [8.262, 8.939, 22.988], [8.325, 9.947, 19.243], [3.009, 10.229, 23.364], [6.513, 7.787, 23.416], [3.007, 3.571, 19.572], [3.32, 8.855, 16.029], [4.808, 6.362, 17.836], [1.313, 6.019, 17.809], [6.514, 6.356, 21.889], [6.428, 2.177, 18.109], [6.617, 0.854, 19.7], [6.563, 8.812, 19.698], [4.814, 9.977, 19.308], [1.277, 0.795, 17.767], [1.319, 9.86, 19.212], [3.011, 7.789, 23.415], [3.014, 4.984, 23.361], [1.314, 4.709, 19.334], [-0.449, 2.143, 18.039], [-0.491, 10.23, 23.36], [3.012, 6.358, 21.889], [6.564, 7.4, 18.272], [6.502, 6.094, 19.821], [6.518, 2.543, 23.43], [3.014, 1.111, 21.902], [-0.485, 4.986, 23.357], [2.896, 7.318, 17.493], [4.768, 10.197, 21.411], [1.264, 7.477, 21.592], [4.768, 3.693, 22.996], [1.266, 2.225, 21.607], [8.303, 8.452, 17.738], [4.763, 7.471, 21.599], [-0.564, 6.111, 19.653], [1.261, 10.201, 21.406], [8.266, 4.95, 21.406], [1.267, 3.697, 22.992], [4.767, 2.222, 21.614], [3.05, 2.142, 18.107], [9.447, 10.292, 14.598], [8.264, 2.225, 21.61], [6.515, 1.108, 21.902], [-0.489, 3.581, 19.503], [3.15, 8.826, 19.026], [2.91, 6.128, 15.78], [1.263, 8.941, 22.985], [5.452, 8.939, 17.471], [4.702, 4.837, 19.285], [-0.487, 6.36, 21.884], [6.518, 4.983, 23.364], [8.258, 10.2, 21.409], [8.224, 4.663, 19.355], [-0.473, 7.274, 17.957], [-0.486, 7.79, 23.411], [1.736, 10.603, 15.386], [10.172, 10.228, 12.314], [6.31, 1.992, 15.992], [8.225, 1.044, 15.403], [8.257, 0.788, 17.553], [8.172, 4.78, 15.841], [7.026, 9.948, 15.509], [4.759, 3.429, 17.786], [5.124, 9.326, 15.613], [8.284, 8.211, 14.568], [0.325, 5.702, 12.29], [-0.599, 6.159, 16.113], [4.673, 0.48, 14.648], [4.48, 5.579, 14.33], [5.684, 7.819, 14.734], [1.171, 4.762, 15.633], [3.001, 6.093, 19.723], [1.088, 8.517, 17.534], [3.273, 1.968, 16.054]]}, "run_times": ["melt and quench of 2 cells with the learned potential PET-MAD, 64 runs (163 atoms): 2,686 to 6,185 s each on 4 vCPUs (AMD EPYC).", "r²SCAN relaxation, 128 runs (163 atoms): 104 to 767 s each on 16 vCPUs (AMD EPYC, Intel Xeon).", "HSE06 single point, 4 runs (163 atoms): 394 to 766 s each on 16 vCPUs (AMD EPYC, Intel Xeon)."]}